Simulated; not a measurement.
{"formula": "Na3(SeO4)F", "space_group": "P-43m", "property": "orbital make-up of the electronic states", "method": {"name": "r²SCAN, with Löwdin's projections of the states", "program": "our DFT code", "known_error": "In our tests on 61 crystals, our DFT code and VASP agreed within 0.05 eV on a centre and 1 point on a share nine times in ten, but another choice of orbitals often changes a share by 10 to 60% of itself, and typically moves a centre by 0.1 eV, or by 0.3 for an early metal's d and 0.7 for a metal's p."}, "notes": ["Our DFT code projects the states on free atoms' orbitals, made orthogonal by Löwdin's method, and our own script averages over energy, so counts and shares are approximate.", "A shell's centre is the mean energy of the middle 80% of its filled states, over all its element's atoms, and its marks are the means around their 10% and 90% points. Its count includes its share of the bonds, so a formally empty shell has one too.", "What a shell has below the lowest energy that is counted, as in the 2s bands of N, O and F, is left out, so its count can be short.", "Energies are from the valence-band top, and states are counted down to −12 eV. A shell may have gaps between its marks, so its centre is a mean and needn't be a level. Weight in a distant band can pull a mark far out, and the centre too.", "The shares of the highest filled and the lowest empty state are means over any states that are degenerate with them. Those within 0.3 eV can differ, since a flatter band nearby can outweigh that state.", "These states are calculated without spin–orbit coupling, which would split Se 4p.", "The remaining notes are on the crystal's structure and ground state.", "The gap in r²SCAN is typically 20 to 30% too narrow, by our tests."], "caution": "Some of these results are doubtful; see the notes after them.", "values": {"filled_shells": {"Se 4p": {"electrons_per_atom": 1.4, "centre_eV": -4.75, "lower_mark_eV": -4.8, "upper_mark_eV": -3.8}, "O 2p": {"electrons_per_atom": 5.0, "centre_eV": -1.66, "lower_mark_eV": -5.0, "upper_mark_eV": -0.1}, "F 2p": {"electrons_per_atom": 5.8, "centre_eV": -0.27, "lower_mark_eV": -1.0, "upper_mark_eV": 0.0}}, "shares_within_0.3_eV_of_the_valence_band_top_percent": {"O 2p": 57, "F 2p": 42, "the rest": 2}, "shares_within_0.3_eV_of_the_conduction_band_bottom_percent": {"O 2p": 20, "F 2p": 1, "the rest": 80}, "shares_of_the_highest_filled_state_percent": {"O 2p": 54, "F 2p": 44, "the rest": 1}, "shares_of_the_lowest_empty_state_percent": {"O 2p": 17, "the rest": 83}}, "structure": {"cell": {"a": 4.998}, "sites": [["Na", "3c", 0, 0.5, 0.5], ["Se", "1a", 0, 0, 0], ["O", "4e", 0.19, 0.19, 0.19], ["F", "1b", 0.5, 0.5, 0.5]], "relaxed_in": "r²SCAN", "starting_structure": "a calculated one, made by putting other elements into a structure from the Materials Project or the Crystallography Open Database and relaxing it with the learned potential PET-OMat"}, "ground_state": {"method": "r²SCAN", "program": "our DFT code", "energy_above_hull_meV_per_atom": 38, "magnetic_order": "none"}, "notes_on_the_results": {"notes": ["The rest of the states lies in shells that aren't named, such as most elements' outer s, or in no orbital, as between the atoms. At the conduction-band bottom it is so large that the named shells are a poor description. Most metals' empty p shells aren't projected on, so their neighbours' counts and shares take in part of that weight."]}, "run_times": {"this_property": ["Our DFT code, r²SCAN single point with density of states (9 atoms, 5×5×5 k-mesh, 11×11×11 k-mesh for the density of states): 37 s on 4 vCPUs (Intel Xeon)."]}}